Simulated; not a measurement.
{"formula": "Rb2PdMoS4", "space_group": "Fddd", "property": "Bader charges", "method": {"name": "r²SCAN+rVV10, with Bader's analysis of the density", "program": "our DFT code", "known_error": "In our tests on over 100 crystals, our DFT code's and VASP's mean charges of an element differed by 0.01 e in the median, and by about 0.3 e at most, in perchlorates, where our DFT code's match a calculation with all the electrons."}, "notes": ["A Bader charge is not an oxidation state: in a salt it's usually smaller, and in an alloy it also counts how the atoms share the space.", "Our own script averages the atoms' charges, and gives any maximum of the density on a bond between two like atoms of a non-metal or metalloid to those atoms."], "caution": "The crystal's structure or ground state is in some doubt; see the notes after the results.", "structure": {"origin_choice": 2, "cell": {"a": 5.571, "b": 13.286, "c": 23.217}, "sites": [["Rb", "16g", 0.125, 0.125, 0.3016], ["Pd", "8a", 0.125, 0.125, 0.125], ["Mo", "8b", 0.125, 0.125, 0.625], ["S", "32h", 0.0999, 0.275, 0.8194]], "relaxed_in": "r²SCAN+rVV10", "starting_structure": "a calculated one from the Alexandria database"}, "values": {"mean_charges_e": {"Rb": 0.84, "Pd": 0.07, "Mo": 1.48, "S": -0.8}, "mean_basin_volumes_Å3": {"Rb": 28.2, "Pd": 20.7, "Mo": 14.3, "S": 30.8}}, "ground_state": {"method": "r²SCAN+rVV10", "program": "our DFT code", "energy_above_hull_meV_per_atom": 24, "magnetic_order": "none"}, "notes_on_the_results": {"notes": ["The remaining notes are on the crystal's structure and ground state.", "At its size, the gap in r²SCAN+rVV10 is typically 20 to 40% too narrow, by our tests, and can be under half the real one."]}, "run_times": {"this_property": ["Our DFT code, r²SCAN+rVV10 single point with Bader charges (16 atoms, 120 k-points): 17 s on 16 vCPUs (Intel Xeon)."]}}